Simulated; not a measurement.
{"formula": "Al2MoO6", "space_group": "P4_2/mnm", "property": "electronic permittivity and Born charges", "method": {"name": "HSE06 perturbation theory, with the ions held, on the structure from r²SCAN", "program": "dft", "known_error": "In our tests of HSE06 on 19 crystals without moments, the electronic permittivity was typically 2% from the measured one, and at worst 35% too low."}, "notes": ["The indices and the reflectance, at normal incidence, hold well below the gap and above the vibrations, and the polarisability is by Clausius and Mossotti's relation. A single permittivity is a mean over directions, and the single index and the reflectance follow from the mean electronic permittivity. The principal indices are listed lowest first, and the birefringence is their spread.", "Tensors have x along a and y in the plane of a and b, and a Born tensor is that of the atom at its site's listed position, with a row for each direction of the field. An element's sites are numbered in the structure's order.", "The structure's stability wasn't tested in HSE06.", "The remaining notes are on the crystal's structure and ground state.", "The gap in r²SCAN is typically 20 to 30% too narrow, by our tests."], "caution": "Some of these results are doubtful; see the notes after them.", "structure": {"cell": {"a": 4.487, "c": 8.572}, "sites": [["Al", "4e", 0, 0, 0.336], ["Mo", "2a", 0, 0, 0], ["O", "4f", 0.305, 0.305, 0], ["O", "8j", 0.3019, 0.3019, 0.3338]], "relaxed_in": "r²SCAN", "starting_structure": "a calculated one from the Alexandria database"}, "values": {"electronic_permittivity": 4.82, "refractive_index": 2.2, "principal_refractive_indices": [2.152, 2.152, 2.281], "birefringence": 0.129, "reflectance_below_the_gap": 0.14, "electronic_polarisability_Å3_per_formula_unit": 11.5, "electronic_permittivity_tensor": [[4.63, 0, 0], [0, 4.63, 0], [0, 0, 5.2]], "born_charges_e": [{"site": "Al", "mean": 3.63, "tensor": [[3.53, 0.49, 0], [0.49, 3.53, 0], [0, 0, 3.84]]}, {"site": "Mo", "mean": 7.62, "tensor": [[7.17, 0.5, 0], [0.5, 7.17, 0], [0, 0, 8.53]]}, {"site": "O1", "mean": -2.54, "tensor": [[-3.0, -1.62, 0], [-1.62, -3.0, 0], [0, 0, -1.61]]}, {"site": "O2", "mean": -2.45, "tensor": [[-2.05, -0.79, -0.94], [-0.79, -2.05, -0.94], [-0.79, -0.79, -3.25]]}]}, "ground_state": {"method": "r²SCAN", "program": "dft", "energy_above_hull_meV_per_atom": 60, "magnetic_order": "none"}, "notes_on_the_results": {"notes": ["Where the gap without exact exchange is narrow or closed, as it is here, HSE06's electronic permittivity can be far off."]}, "run_times": {"this_property": ["HSE06 single point (18 atoms, 75 k-points): 14 s on 16 vCPUs (AMD EPYC).", "HSE06 DFPT permittivity and Born charges with their ground state (18 atoms, 75 k-points, further k-points of its own for the field's response): 43 s on 32 vCPUs (AMD EPYC).", "Together these used 27 vCPU-minutes."]}}